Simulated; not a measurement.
{"conductor": "Mo (bcc)", "boundary": "Σ17 (530)[001] symmetric tilt boundary", "disorientation_deg": 28.1, "guest": "B", "series": ["The resistance that guests add to the Σ17 (530)[001] symmetric tilt boundary of Mo (bcc)", "The resistance that B adds to conductors' grain boundaries"], "method": "Landauer transmission at zero bias between two semi-infinite perfect crystals, from plane-wave PAW DFT in our DFT code, in r²SCAN, PBEsol and LAK (the meta-GGA of Lebeda, Aschebrock and Kümmel), all on one structure. The junction's potential comes from a slab of 93 atoms, with about 15 Å or more of each crystal, k-points that span 38 Å or more, a Gaussian smearing of 0.1 eV and no search for lower electronic states. Each crystal's potential comes from a bulk run of its own. The plane waves fade out smoothly around 450 eV in r²SCAN, 300 eV in PBEsol and 570 eV in LAK. The conductance per area, G, is averaged over the electrons' energies at 300 K, with the atoms at rest, and is summed over 1,119 inequivalent k-points in r²SCAN, which the program refined. With G₁ and G₂ the perfect crystals' ballistic conductances, the specific resistance is 1/G − (1/G₁ + 1/G₂)/2, a formula that takes the arriving electrons' directions to be randomised. 1 fΩ m² is 10⁻¹⁵ Ω m². Those sizes and methods are of the cell with 3.46 guests per nm². The clean boundary has the same cutoffs, in its own repeat.", "structure_found_by": "The clean boundary is flat, ordered and at 0 K. 2,924 trials on interatomic potentials, ranked by the learned potential PET-MAD, proposed its forms. r²SCAN relaxed the best in a periodic bicrystal, whose boundaries are about 13 Å apart, and this is the lowest that ended soundly, or the simplest that ties with it. It was then set between two perfect crystals at r²SCAN's lattice, which were held at the offset of that bicrystal's grains, and r²SCAN relaxed the 20 Å between them again, in a slab with about 7 Å or more of each. At 1.15 guests per nm², a learned potential proposed the guest's sites, r²SCAN relaxed 6 of them, and the lowest sound one was taken. Each denser cell starts from that site in a smaller repeat, with no new search, so it needn't be the lowest form at its coverage, and whether it would form wasn't calculated. Every cell was relaxed as a bicrystal with guests at one of its two boundaries, whose grains could part and slide, and then between perfect crystals as the clean one was. The guests are an ordered array, and not a random one. The dilute guest had no moment over 0.1 μB, so no cell has spin.", "tests": "On 15 ordered grain boundaries in 11 conductors, 25 Å of each crystal in the slab changed the resistance by at most 0.5%. Relaxing a region about 10 Å thicker around each of those boundaries changed its resistance by at most 2%. As a second code, SIESTA with TBtrans repeated 200 of our smaller ordered boundaries in PBEsol, on the same structures and by the same formula. Of those, 95 had a guest, and 183 were drawn at random. It gave no result on 2 more. Our DFT code's whole resistance differed from SIESTA's by a median 1.3%, and by at most 20%. In seven null tests, in which the guest was the host's own atom in a shaken supercell, the resistance came within 1.5% of the clean boundary's, and our margin for a real change is twice that. Without the refined run, what the guests add in the main method moved by a median 0.2% of the clean boundary's resistance, and by at most 3%, in 51 cells of 19 cases. A null test at copper's coherent twin was then 3.6% off, so without that run the margin is 7% at a boundary that reflects under a tenth.", "lab_check": "We found no usable measurement of what a known amount of an impurity adds to a boundary's resistance. On elemental metals' clean boundaries this method missed its lab check, as in earlier studies, since real polycrystals resisted up to several times as much.", "the_dilute_site": {"about": "In r²SCAN, PBEsol and RPBE, on r²SCAN's structures, scaled to each method's lattice, at a fixed length and at 0 K. A negative energy favours the boundary over the guest's lowest site in the bulk. In 20 tests, twice the area moved such an energy by about 0.04 eV on average (3 to 6% of the mean size), and by 0.2 eV at most. The lab check above isn't of these energies.", "sort": "an added atom", "distance_from_the_boundary's_plane_A": 0.53, "segregation_energy_eV": {"r²SCAN": -3.23, "PBEsol": -3.19, "RPBE": -2.95}}, "by_coverage": [{"guests_per_nm2": 1.15, "guests'_spacing_along_their_rows_and_between_those_A": [9.5, 9.2], "doubts": ["Some of these results are doubtful; see the notes after them."], "results": {"r²SCAN": {"specific_resistance_fOhm_m2": 0.816, "conductance_per_fOhm_m2": 0.6057, "perfect_crystal's_ballistic_conductance_per_fOhm_m2": 1.2, "percent_of_channels_reflected": 49.4, "program's_estimate_of_the_k_sum's_error_in_the_conductance_percent": 0.8}, "PBEsol": {"specific_resistance_fOhm_m2": 0.771, "conductance_per_fOhm_m2": 0.6331, "perfect_crystal's_ballistic_conductance_per_fOhm_m2": 1.24, "percent_of_channels_reflected": 48.8, "program's_estimate_of_the_k_sum's_error_in_the_conductance_percent": 0.8}, "LAK": {"specific_resistance_fOhm_m2": 0.873, "conductance_per_fOhm_m2": 0.5754, "perfect_crystal's_ballistic_conductance_per_fOhm_m2": 1.16, "percent_of_channels_reflected": 50.2, "program's_estimate_of_the_k_sum's_error_in_the_conductance_percent": 0.8}}, "clean_boundary's_specific_resistance_fOhm_m2": {"r²SCAN": 0.861, "PBEsol": 0.811, "LAK": 0.937}, "added_resistance_fOhm_m2": {"r²SCAN": -0.044, "PBEsol": -0.04, "LAK": -0.064}, "added_as_percent_of_the_clean": {"r²SCAN": -5, "PBEsol": -5, "LAK": -7}, "agreement": "All 3 methods with a value have it lower the resistance, by 5% to 7%.", "in_r²SCAN": {"guest's_neighbours_within_1.25_times_its_shortest_bonds_A": {"Mo": [2.21, 2.21, 2.26, 2.27, 2.42, 2.42, 2.55, 2.55]}, "widening_over_the_clean_boundary_A": 0.05, "grains'_slide_from_the_start_A": 0.21, "largest_change_in_a_distance_under_3.5_A_from_the_start_A": 0.1, "guest's_Bader_charge_e": -1.08}, "notes_on_the_results": {"doubts": ["In r²SCAN and PBEsol and LAK this cell or the clean one lacks the second, refined self-consistent run, so their difference is less sure."]}}, {"guests_per_nm2": 3.46, "guests'_spacing_along_their_rows_and_between_those_A": [3.2, 9.2], "doubts": ["Some of these results are doubtful; see the notes after them."], "results": {"r²SCAN": {"specific_resistance_fOhm_m2": 0.833, "conductance_per_fOhm_m2": 0.5998, "perfect_crystal's_ballistic_conductance_per_fOhm_m2": 1.2, "percent_of_channels_reflected": 50.0, "program's_estimate_of_the_k_sum's_error_in_the_conductance_percent": 0.8}, "PBEsol": {"specific_resistance_fOhm_m2": 0.799, "conductance_per_fOhm_m2": 0.6223, "perfect_crystal's_ballistic_conductance_per_fOhm_m2": 1.24, "percent_of_channels_reflected": 49.7, "program's_estimate_of_the_k_sum's_error_in_the_conductance_percent": 0.9}, "LAK": {"specific_resistance_fOhm_m2": 0.881, "conductance_per_fOhm_m2": 0.5727, "perfect_crystal's_ballistic_conductance_per_fOhm_m2": 1.16, "percent_of_channels_reflected": 50.5, "program's_estimate_of_the_k_sum's_error_in_the_conductance_percent": 0.8}}, "clean_boundary's_specific_resistance_fOhm_m2": {"r²SCAN": 0.861, "PBEsol": 0.811, "LAK": 0.937}, "added_resistance_fOhm_m2": {"r²SCAN": -0.027, "PBEsol": -0.012, "LAK": -0.055}, "added_as_percent_of_the_clean": {"r²SCAN": -3, "PBEsol": -2, "LAK": -6}, "agreement": "The change is within our margin of 3% in some of the methods.", "in_r²SCAN": {"guest's_neighbours_within_1.25_times_its_shortest_bonds_A": {"Mo": [2.27, 2.29, 2.32, 2.32, 2.44, 2.45, 2.46, 2.47]}, "widening_over_the_clean_boundary_A": 0.13, "grains'_slide_from_the_start_A": 0.55, "largest_change_in_a_distance_under_3.5_A_from_the_start_A": 0.51, "guest's_Bader_charge_e": -1.03}, "notes_on_the_results": {"doubts": ["From its start at the searched site the grains slid by 0.6 Å, and neighbours' distances changed by up to 0.5 Å. So the boundary has changed its form, and the added resistance includes that.", "In r²SCAN and PBEsol and LAK this cell or the clean one lacks the second, refined self-consistent run, so their difference is less sure."]}}], "the_boundary": {"about": "In r²SCAN, for the clean boundary in the periodic bicrystal. A bond joins atoms within 3.8 Å. An atom is disturbed if its neighbours lie, as a root mean square, over a tenth of the shortest bond from their places in either grain.", "lattice_constants_A": [3.151, 3.151, 3.151], "energy_J_m2": 2.053, "excess_volume_A3_per_A2": 0.22, "repeat's_area_A2": 28.9, "the_boundary's_plane_is": "a glide plane", "disturbed_atoms_per_nm2": 34.6, "net_bonds_missing_per_nm2": 6.9, "shortest_distances_A": {"bicrystal": {"Mo–Mo": 2.45}, "bulk": {"Mo–Mo": 2.73}}}, "structure_at_3.46_guests_per_nm2": {"guest's_place_among_the_atoms_between_counted_from_0": 17, "repeat_in_the_plane_A": [[3.1508, 0.0, 0.0], [-1.5754, 9.186, 0.0]], "lower_crystal": {"fills_the_heights_below_A": 3.35, "vectors_A": [[3.1508, 0.0, 0.0], [1.5754, 9.186, 0.0], [1.5754, 2.1614, 0.5404]], "atoms_A": [["Mo", 0.405, 1.222, 6.322]]}, "atoms_between_A": [["Mo", -1.169, 8.784, 3.622], ["Mo", 1.981, 1.758, 4.162], ["Mo", 0.403, 3.921, 4.703], ["Mo", 1.976, 6.087, 5.243], ["Mo", 0.403, 8.241, 5.788], ["Mo", 0.403, 1.211, 6.324], ["Mo", 1.979, 3.374, 6.866], ["Mo", 0.399, 5.541, 7.399], ["Mo", -1.167, 7.704, 7.958], ["Mo", 1.989, 0.669, 8.491], ["Mo", 0.396, 2.802, 9.008], ["Mo", 1.933, 5.027, 9.523], ["Mo", 0.419, 7.131, 10.157], ["Mo", 0.458, 0.102, 10.631], ["Mo", 1.982, 2.282, 11.23], ["Mo", 0.221, 4.517, 11.523], ["Mo", 0.537, 8.825, 12.714], ["B", 0.54, 1.345, 12.737], ["Mo", -1.044, 6.606, 12.78], ["Mo", 0.858, 4.361, 13.813], ["Mo", 2.236, 2.175, 14.276], ["Mo", 0.62, 0.012, 14.813], ["Mo", 0.65, 7.027, 15.244], ["Mo", 2.288, 4.918, 15.857], ["Mo", 0.671, 2.71, 16.437], ["Mo", 2.232, 0.555, 16.957], ["Mo", -0.912, 7.587, 17.461], ["Mo", 0.675, 5.436, 18.008], ["Mo", 2.242, 3.274, 18.56], ["Mo", 0.667, 1.099, 19.109], ["Mo", 0.667, 8.125, 19.636], ["Mo", -0.907, 5.972, 20.177], ["Mo", 0.668, 3.805, 20.72], ["Mo", 2.24, 1.644, 21.263], ["Mo", -0.912, 8.667, 21.802], ["Mo", 0.665, 6.505, 22.338], ["Mo", 2.242, 4.347, 22.884]], "upper_crystal": {"fills_the_heights_above_A": 23.154, "vectors_A": [[-3.1508, 0.0, 0.0], [-1.5754, -9.186, 0.0], [-1.5754, -2.1614, 0.5404]], "atoms_A": [["Mo", -0.911, 5.965, 20.182]]}}, "run_times": ["r²SCAN relaxation between two leads, in our DFT code (62 atoms): 21 s on one H200.", "r²SCAN relaxation of a bicrystal and its third vector, in our DFT code, 2 runs (144 to 145 atoms): 219 to 282 s each on 32 vCPUs (AMD EPYC, Intel Xeon).", "r²SCAN relaxation between two leads, in our DFT code, 2 runs (63 to 187 atoms): 161 to 961 s each on 32 vCPUs (AMD EPYC 9755, Intel Xeon).", "r²SCAN transmission in our DFT code, 2 runs (92 to 277 atoms): 106 to 481 s each on one H100.", "PBEsol transmission in our DFT code (277 atoms): 342 s on one H100.", "LAK transmission in our DFT code, in which at least one calculation stopped for want of memory: 1,761 s on 32 vCPUs (Intel Xeon).", "LAK transmission in our DFT code (277 atoms): 511 s on one H100.", "PBEsol transmission in our DFT code, 2 runs (92 to 93 atoms): 821 to 3,116 s each on 32 vCPUs (AMD EPYC, Intel Xeon).", "LAK transmission in our DFT code, 2 runs (92 to 93 atoms): 1,602 to 2,878 s each on 32 vCPUs (AMD EPYC, AMD EPYC 9755).", "r²SCAN relaxation of a bicrystal and its third vector, in our DFT code, 2 runs (48 to 49 atoms): 49 to 283 s each on 16 vCPUs (Intel Xeon 6975P-C).", "r²SCAN transmission in our DFT code (93 atoms): 2,024 s on 32 vCPUs (AMD EPYC)."]}